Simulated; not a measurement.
{"formula": "H2Te", "space_group": "P2_1/m", "property": "orbital make-up of the electronic states", "method": {"name": "r²SCAN+rVV10, with Löwdin's projections of the states", "program": "our DFT code", "known_error": "In our tests on 61 crystals, our DFT code and VASP agreed within 0.05 eV on a centre and 1 point on a share nine times in ten, but another choice of orbitals often changes a share by 10 to 60% of itself, and typically moves a centre by 0.1 eV, or by 0.3 for an early metal's d and 0.7 for a metal's p."}, "notes": ["Our DFT code projects the states on free atoms' orbitals, made orthogonal by Löwdin's method, and our own script averages over energy, so counts and shares are approximate.", "A shell's centre is the mean energy of the middle 80% of its filled states, over all its element's atoms, and its marks are the means around their 10% and 90% points. Its count includes its share of the bonds, so a formally empty shell has one too.", "Energies are from the Fermi level, and states are counted down to −12 eV, or −17 for Te 5s and Te 5p. A shell may have gaps between its marks, so its centre is a mean and needn't be a level. Weight in a distant band can pull a mark far out, and the centre too.", "Densities of states are of both spins, and are converged to about 5%, except beside narrow peaks and in dips. Those at the Fermi level are averaged over about 0.1 eV, so beside a steep edge they take in its tail.", "The rest of the states lies in shells that aren't named, such as most elements' outer s, or in no orbital, as between the atoms.", "These states are calculated without spin–orbit coupling, which would split Te 5p."], "values": {"filled_shells": {"H 1s": {"electrons_per_atom": 1.0, "centre_eV": -5.97, "lower_mark_eV": -6.6, "upper_mark_eV": -5.3}, "Te 5s": {"electrons_per_atom": 1.9, "centre_eV": -11.3, "lower_mark_eV": -13.3, "upper_mark_eV": -6.5}, "Te 5p": {"electrons_per_atom": 4.0, "centre_eV": -2.9, "lower_mark_eV": -6.6, "upper_mark_eV": -0.7}}, "states_at_the_fermi_level_per_eV_per_atom": 0.14, "mean_states_per_eV_per_atom_in_ranges_from_the_fermi_level": {"−1.5 to 0 eV": 0.23, "−0.3 to 0 eV": 0.17, "0 to 0.3 eV": 0.13, "0 to 1.5 eV": 0.16}, "shares_at_the_fermi_level_percent": {"Te 5p": 90, "Te 5s": 6, "H 1s": 1, "the rest": 3}, "states_at_the_fermi_level_per_eV_per_atom_of_its_element": {"H 1s": 0.001, "Te 5s": 0.026, "Te 5p": 0.37}}, "structure": {"cell": {"a": 3.11, "b": 5.395, "c": 6.882, "beta": 91.54}, "sites": [["H", "2e", 0.0671, 0.25, 0.1283], ["H", "2e", 0.9132, 0.25, 0.0432], ["Te", "2e", 0.5034, 0.25, 0.5819]], "relaxed_in": "r²SCAN+rVV10", "starting_structure": "a calculated one from the Alexandria database"}, "ground_state": {"method": "r²SCAN+rVV10", "program": "our DFT code", "energy_above_hull_meV_per_atom": 62, "magnetic_order": "none"}, "notes_on_the_results": {"notes": ["Within 1.5 eV of the Fermi level the density of states, per eV and atom and averaged over about 0.1 eV, is highest (0.30) at −1.20 eV. Within 1.5 eV of the Fermi level it is lowest (0.13) at +0.10 eV."]}, "run_times": {"this_property": ["Our DFT code, r²SCAN+rVV10 single point with density of states (6 atoms, 385 k-points, 2,520-point k-mesh for the density of states): 13 s on 16 vCPUs (Intel Xeon)."]}}